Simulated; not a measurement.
{"material": "Co(0001) on MoO₂(100) (tugarinovite structure)", "family": "metal films on ceramics with which they would react", "design": {"metal": "Co(0001)", "substrate": "MoO2(100)"}, "interface": "Co(0001) on MoO₂(100) (tugarinovite structure)", "metal_structure": "hcp", "model": "A clean film on a clean face, at 0 K. It is strained to a common cell with at least six of its atoms to a layer, and never to a smaller one or a multiple of that, even where the two lattices match, so it usually meets the face at many different sites. The work of adhesion is the work to part them, or twice the metal's surface energy if that is less. The contact angle follows from it by the Young–Dupré equation.", "method": "r²SCAN+rVV10 with PAW at 450 eV, in the DFT code. The learned potential PET-MAD searched for the face's reconstruction and the film's placing, and DFT relaxed the lowest that it found, with the ceramic's lower half held and the film's outer layers rigid. There is no dipole correction. Each material's crystal and surface energy, and an insulator's band edges, were calculated once beforehand, and aren't among this design's timed runs.", "check_against_measurements": {"summary": "This method failed its check. On 45 pairs that would react, changes in the work of adhesion were 1.3 J/m² from those of liquid drops, mostly read at second hand, where 0.45 was allowed and predicting none gives 0.94. Under half of the large changes had the right sign. The drops' works were divided by 0.78, for temperature. A real drop lies on the products of its reaction, while this film lies on the unreacted crystal. The angle was not scored, and the height and any barrier are unchecked.", "properties": {}}, "known_limit": "There is no Hubbard U, and no spin unless the metal is a magnet, so the oxide's metal ions at the cut face may be poorly described.", "warnings": ["The pair was screened for reactions by a potential with no spin, which can miss this metal's."], "work_of_adhesion_J_per_m2": 1.92, "work_to_part_J_per_m2": 1.92, "work_to_part_before_sides_relax_J_per_m2": 2.62, "work_to_part_by_PET_MAD_J_per_m2": 2.04, "given_back_as_sides_relax_J_per_m2": {"film": 0.17, "ceramic": 0.53}, "contact_angle_degrees": 104, "metal_surface_energy_J_per_m2": 2.55, "ceramic_surface_energy_mean_of_both_faces_J_per_m2": 1.7, "first_layer_above_highest_ceramic_atom_angstrom": 1.66, "first_layer_to_nearest_ceramic_atom": {"Co–O": {"least_angstrom": 1.91, "mean_angstrom": 2.34, "film_atoms": 16, "film_atoms_near_the_least": 10, "near_means_within_angstrom": 0.35}, "Co–Mo": {"least_angstrom": 2.67, "mean_angstrom": 2.88, "film_atoms": 16, "film_atoms_near_the_least": 14, "near_means_within_angstrom": 0.35}}, "in_the_top_angstrom_of_a_cell_of_the_bare_face": "2 O and 2 Mo", "area_angstrom2": 82.1, "film_principal_strains": [-0.0117, -0.0133], "angle_as_laid_between_film_shortest_in_plane_bond_and_face_shortest_repeat_degrees": 0.0, "k_mesh": [5, 2, 1], "crystals": ["MoO₂ is indexed in P21/c, with a = 5.522 Å, b = 4.864 Å, c = 5.625 Å, β = 120.2°, as DFT relaxed it. It started from the Materials Project's entry mp-559140, which PET-MAD relaxed first."], "structure_relaxed_by_PET_MAD": {"cell_angstrom": [[4.864, 0.0, 0.0], [0.0, 16.876, 0.0], [0.0, 0.0, 26.965]], "elements": ["O", "O", "O", "O", "O", "O", "Mo", "Mo", "Mo", "Mo", "Mo", "Mo", "O", "O", "O", "O", "O", "O", "O", "O", "O", "O", "O", "O", "Mo", "Mo", "Mo", "Mo", "Mo", "Mo", "O", "O", "O", "O", "O", "O", "O", "O", "O", "O", "O", "O", "Mo", "Mo", "Mo", "Mo", "Mo", "Mo", "O", "O", "O", "O", "O", "O", "O", "O", "O", "O", "O", "O", "Mo", "Mo", "Mo", "Mo", "Mo", "Mo", "O", "O", "O", "O", "O", "O", "Co", "Co", "Co", "Co", "Co", "Co", "Co", "Co", "Co", "Co", "Co", "Co", "Co", "Co", "Co", "Co", "Co", "Co", "Co", "Co", "Co", "Co", "Co", "Co", "Co", "Co", "Co", "Co", "Co", "Co", "Co", "Co", "Co", "Co", "Co", "Co", "Co", "Co", "Co", "Co", "Co", "Co", "Co", "Co", "Co", "Co", "Co", "Co", "Co", "Co", "Co", "Co", "Co", "Co", "Co", "Co", "Co", "Co", "Co", "Co", "Co", "Co", "Co", "Co"], "positions_angstrom": [[1.348, 2.103, 5.5], [1.348, 7.728, 5.5], [1.348, 13.353, 5.5], [1.083, 4.915, 5.5], [1.083, 10.54, 5.5], [1.083, 16.166, 5.5], [2.281, 3.724, 6.249], [2.281, 9.349, 6.249], [2.281, 14.974, 6.249], [0.151, 0.911, 6.249], [0.151, 6.536, 6.249], [0.151, 12.161, 6.249], [3.79, 2.448, 6.699], [3.79, 8.073, 6.699], [3.79, 13.698, 6.699], [3.506, 5.261, 6.699], [3.506, 10.886, 6.699], [3.506, 16.511, 6.699], [1.37, 3.286, 7.858], [1.37, 8.911, 7.858], [1.37, 14.536, 7.858], [1.062, 0.473, 7.859], [1.062, 6.098, 7.859], [1.062, 11.724, 7.859], [2.506, 4.856, 8.401], [2.506, 10.482, 8.401], [2.506, 16.107, 8.401], [4.79, 2.043, 8.402], [4.79, 7.669, 8.402], [4.79, 13.294, 8.402], [3.911, 3.716, 9.159], [3.911, 9.342, 9.159], [3.911, 14.967, 9.159], [3.384, 0.904, 9.159], [3.384, 6.529, 9.159], [3.384, 12.154, 9.159], [1.476, 4.889, 10.203], [1.477, 10.509, 10.211], [1.477, 16.142, 10.204], [0.95, 2.072, 10.208], [0.95, 7.705, 10.2], [0.952, 13.328, 10.2], [2.397, 0.962, 11.022], [2.396, 6.597, 10.969], [2.41, 12.198, 10.999], [0.019, 3.761, 10.998], [0.033, 9.401, 11.02], [0.034, 15.037, 10.968], [3.801, 5.336, 11.542], [3.822, 10.962, 11.614], [3.817, 16.596, 11.525], [3.468, 2.526, 11.613], [3.475, 8.157, 11.521], [3.49, 13.774, 11.538], [1.338, 0.554, 12.608], [1.404, 6.149, 12.583], [1.417, 11.78, 12.64], [1.011, 3.344, 12.639], [1.089, 8.99, 12.609], [1.022, 14.586, 12.588], [2.371, 2.162, 13.324], [2.441, 7.752, 13.31], [2.418, 13.432, 13.222], [4.877, 4.997, 13.222], [4.919, 10.598, 13.321], [4.851, 16.188, 13.311], [3.747, 0.823, 14.003], [3.906, 6.603, 13.761], [3.975, 12.288, 13.996], [3.318, 3.852, 14.0], [3.539, 9.265, 14.005], [3.389, 15.038, 13.761], [6.087, 19.642, 15.615], [3.681, 19.75, 15.586], [4.898, 17.613, 15.509], [6.044, 15.437, 15.579], [2.45, 17.565, 15.461], [3.616, 15.365, 15.542], [4.888, 13.28, 15.477], [6.066, 11.205, 15.613], [2.345, 13.31, 15.711], [3.608, 11.314, 15.585], [4.839, 9.128, 15.46], [6.109, 6.998, 15.578], [2.389, 9.174, 15.507], [3.672, 6.928, 15.542], [4.944, 21.747, 15.708], [2.399, 21.717, 15.474], [4.857, 20.336, 17.571], [2.424, 20.358, 17.532], [3.643, 18.247, 17.499], [4.858, 16.145, 17.485], [6.09, 18.215, 17.463], [2.435, 16.129, 17.491], [3.649, 14.033, 17.526], [4.86, 11.92, 17.532], [6.034, 14.034, 17.516], [2.427, 11.898, 17.57], [3.641, 9.809, 17.499], [4.851, 7.691, 17.491], [6.057, 9.777, 17.462], [2.428, 7.708, 17.484], [3.636, 22.47, 17.524], [6.114, 22.472, 17.517], [6.075, 19.649, 19.462], [3.643, 19.649, 19.462], [4.859, 17.539, 19.462], [6.075, 15.43, 19.462], [2.427, 17.539, 19.462], [3.643, 15.43, 19.462], [4.859, 13.32, 19.462], [6.075, 11.211, 19.462], [2.427, 13.32, 19.462], [3.643, 11.211, 19.462], [4.859, 9.102, 19.462], [6.075, 6.992, 19.462], [2.427, 9.102, 19.462], [3.643, 6.992, 19.462], [4.859, 21.758, 19.462], [2.427, 21.758, 19.462], [4.859, 20.352, 21.465], [2.427, 20.352, 21.465], [3.643, 18.243, 21.465], [4.859, 16.133, 21.465], [6.074, 18.243, 21.465], [2.427, 16.133, 21.465], [3.643, 14.024, 21.465], [4.859, 11.914, 21.465], [6.074, 14.024, 21.465], [2.427, 11.914, 21.465], [3.643, 9.805, 21.465], [4.859, 7.695, 21.465], [6.074, 9.805, 21.465], [2.427, 7.695, 21.465], [3.643, 22.462, 21.465], [6.074, 22.462, 21.465]]}, "structure_relaxed_by_DFT": {"cell_angstrom": [[4.864, 0.0, 0.0], [0.0, 16.876, 0.0], [0.0, 0.0, 26.965]], "elements": ["O", "O", "O", "O", "O", "O", "Mo", "Mo", "Mo", "Mo", "Mo", "Mo", "O", "O", "O", "O", "O", "O", "O", "O", "O", "O", "O", "O", "Mo", "Mo", "Mo", "Mo", "Mo", "Mo", "O", "O", "O", "O", "O", "O", "O", "O", "O", "O", "O", "O", "Mo", "Mo", "Mo", "Mo", "Mo", "Mo", "O", "O", "O", "O", "O", "O", "O", "O", "O", "O", "O", "O", "Mo", "Mo", "Mo", "Mo", "Mo", "Mo", "O", "O", "O", "O", "O", "O", "Co", "Co", "Co", "Co", "Co", "Co", "Co", "Co", "Co", "Co", "Co", "Co", "Co", "Co", "Co", "Co", "Co", "Co", "Co", "Co", "Co", "Co", "Co", "Co", "Co", "Co", "Co", "Co", "Co", "Co", "Co", "Co", "Co", "Co", "Co", "Co", "Co", "Co", "Co", "Co", "Co", "Co", "Co", "Co", "Co", "Co", "Co", "Co", "Co", "Co", "Co", "Co", "Co", "Co", "Co", "Co", "Co", "Co", "Co", "Co", "Co", "Co", "Co", "Co"], "positions_angstrom": [[1.348, 2.103, 5.5], [1.348, 7.728, 5.5], [1.348, 13.353, 5.5], [1.083, 4.915, 5.5], [1.083, 10.54, 5.5], [1.083, 16.166, 5.5], [2.281, 3.724, 6.249], [2.281, 9.349, 6.249], [2.281, 14.974, 6.249], [0.151, 0.911, 6.249], [0.151, 6.536, 6.249], [0.151, 12.161, 6.249], [3.79, 2.448, 6.699], [3.79, 8.073, 6.699], [3.79, 13.698, 6.699], [3.506, 5.261, 6.699], [3.506, 10.886, 6.699], [3.506, 16.511, 6.699], [1.37, 3.286, 7.858], [1.37, 8.911, 7.858], [1.37, 14.536, 7.858], [1.062, 0.473, 7.859], [1.062, 6.098, 7.859], [1.062, 11.724, 7.859], [2.506, 4.856, 8.401], [2.506, 10.482, 8.401], [2.506, 16.107, 8.401], [4.79, 2.043, 8.402], [4.79, 7.669, 8.402], [4.79, 13.294, 8.402], [3.911, 3.716, 9.159], [3.911, 9.342, 9.159], [3.911, 14.967, 9.159], [3.384, 0.904, 9.159], [3.384, 6.529, 9.159], [3.384, 12.154, 9.159], [1.486, 4.89, 10.209], [1.498, 10.52, 10.21], [1.491, 16.141, 10.203], [0.934, 2.082, 10.21], [0.942, 7.703, 10.202], [0.945, 13.327, 10.209], [2.378, 0.962, 10.986], [2.397, 6.584, 10.973], [2.404, 12.206, 10.988], [0.028, 3.769, 10.988], [0.054, 9.399, 10.986], [0.035, 15.021, 10.973], [3.811, 5.345, 11.532], [3.825, 10.972, 11.57], [3.819, 16.6, 11.54], [3.471, 2.535, 11.571], [3.477, 8.162, 11.539], [3.484, 13.783, 11.532], [1.328, 0.55, 12.609], [1.386, 6.167, 12.612], [1.396, 11.779, 12.64], [1.036, 3.342, 12.641], [1.105, 8.988, 12.609], [1.046, 14.604, 12.612], [2.412, 2.11, 13.206], [2.492, 7.74, 13.215], [2.424, 13.394, 13.199], [4.871, 4.956, 13.198], [4.884, 10.548, 13.206], [4.803, 16.178, 13.214], [3.751, 0.859, 14.008], [3.866, 6.558, 13.801], [3.928, 12.21, 13.944], [3.368, 3.772, 13.944], [3.546, 9.296, 14.008], [3.43, 14.996, 13.802], [6.092, 19.564, 15.751], [3.72, 19.648, 15.649], [4.939, 17.469, 15.624], [6.091, 15.34, 15.737], [2.459, 17.462, 15.609], [3.642, 15.296, 15.679], [4.905, 13.199, 15.426], [6.073, 11.126, 15.751], [2.354, 13.23, 15.863], [3.582, 11.211, 15.652], [4.841, 9.024, 15.607], [6.074, 6.902, 15.737], [2.361, 9.031, 15.625], [3.659, 6.859, 15.679], [4.948, 21.668, 15.863], [2.397, 21.636, 15.428], [4.863, 20.251, 17.713], [2.45, 20.302, 17.612], [3.661, 18.177, 17.621], [4.865, 16.085, 17.643], [6.119, 18.157, 17.653], [2.456, 16.064, 17.648], [3.669, 13.968, 17.665], [4.852, 11.864, 17.612], [6.056, 13.963, 17.708], [2.438, 11.813, 17.714], [3.64, 9.74, 17.621], [4.846, 7.627, 17.648], [6.046, 9.72, 17.653], [2.436, 7.647, 17.644], [3.632, 22.406, 17.665], [6.109, 22.4, 17.708], [6.083, 19.586, 19.729], [3.651, 19.586, 19.729], [4.867, 17.476, 19.729], [6.083, 15.367, 19.729], [2.435, 17.476, 19.729], [3.651, 15.367, 19.729], [4.867, 13.257, 19.729], [6.083, 11.148, 19.729], [2.435, 13.257, 19.729], [3.651, 11.148, 19.729], [4.867, 9.038, 19.729], [6.083, 6.929, 19.729], [2.435, 9.038, 19.729], [3.651, 6.929, 19.729], [4.867, 21.695, 19.729], [2.435, 21.695, 19.729], [4.867, 20.289, 21.733], [2.435, 20.289, 21.733], [3.651, 18.179, 21.733], [4.867, 16.07, 21.733], [6.082, 18.179, 21.733], [2.435, 16.07, 21.733], [3.651, 13.96, 21.733], [4.867, 11.851, 21.733], [6.082, 13.96, 21.733], [2.435, 11.851, 21.733], [3.651, 9.742, 21.733], [4.867, 7.632, 21.733], [6.082, 9.742, 21.733], [2.435, 7.632, 21.733], [3.651, 22.398, 21.733], [6.082, 22.398, 21.733]]}, "notes_on_the_results": {"warnings": ["By PET-MAD's energies of known phases, these two would react, by 0.07 eV an atom. This is their contact before any new phase has grown."]}, "run_times": ["search of a film's placings with PET-MAD (136 atoms): 172 s on 16 vCPUs (AMD EPYC).", "r²SCAN+rVV10 relaxation of a slab (136 atoms): 1,237 s on 60 vCPUs (Intel Xeon).", "r²SCAN+rVV10 relaxation of a slab, 4 runs (64 to 72 atoms): 132 to 1,142 s each on 16 vCPUs (Intel Xeon).", "r²SCAN+rVV10 relaxation of a slab (72 atoms): 3,406 s on 16 vCPUs (Intel Xeon)."]}